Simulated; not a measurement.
{"formula": "Rb3PaPu2S6", "space_group": "C2/m", "property": "magnetic ground state among collinear orders", "method": {"name": "r²SCAN+rVV10", "program": "dft", "known_error": "On compounds of Ce, Yb and the actinides in our tests, it told rightly whether a magnet has a net moment or is an antiferromagnet in 29 of 41, and gave moments to 30 of 43 that have no magnetic order."}, "notes": ["The moments are spins alone, and a site's is that within a sphere whose radius is about 0.4 of its atom's shortest bond.", "A label such as S1 counts that element's sites, in the structure's order.", "The values with spin–orbit coupling rest on a further run, with no atom moved and the spins started along c. All the others leave it out. A small change in an actinide's spin doesn't show that the coupling matters little.", "The polarisation is averaged over about 0.1 eV.", "Few compounds of Pa have been made, so a missing competing phase is likelier than usual.", "A partly filled 5f shell has several states in r²SCAN, and a calculation can end in one that is up to 0.1 eV per atom above the lowest, with another gap and another ranking of the magnetic orders.", "The moments on protactinium and plutonium are the spins alone, without the orbital moment, which opposes the spin and is usually as large or larger. The real moments on protactinium and plutonium, and their order, may be quite different, or they may vanish. With five 5f electrons plutonium's real moment is about 1 μB at most, and with six it is zero, so a larger spin here doesn't mean a larger real moment.", "r²SCAN+rVV10 can give a metal moments that are too large, or that the real one lacks, and can choose the wrong order."], "caution": "Some of these results are doubtful; see the notes after them.", "values": {"magnetic_order": "ferromagnetic", "kind_of_order_is_decided_in_this_method": false, "net_moment_μB_per_formula_unit": 12.0, "magnetisation_T": 0.41, "site_moments_μB": {"Pa": 1.02, "Pu": 4.99, "S1": -0.05, "S2": -0.05}, "spin_polarisation_at_fermi_level_percent": 100, "whole_band_gap_of_the_insulating_spin_eV": 3.38, "with_spin_orbit": {"sizes_of_spin_moments_μB": {"Pa": 0.93, "Pu": 4.78}, "net_spin_moment_μB_per_formula_unit": 11.61}, "without_it_on_the_same_k_points": {"sizes_of_spin_moments_μB": {"Pa": 1.02, "Pu": 4.99}, "net_spin_moment_μB_per_formula_unit": 12.0}, "list_of_orders": [{"order": "parallel spins", "energy_meV_per_magnetic_atom": 0}, {"order": "spins opposed in none of the Pa–Pu pairs at 4.15 Å, none of the Pa–Pa pairs at 7.18 Å and all of the Pa–Pu pairs at 7.96 Å", "energy_meV_per_magnetic_atom": 0.7}, {"order": "spins opposed in half of the Pa–Pu pairs at 4.15 Å, all of the Pa–Pa pairs at 7.18 Å and none of the Pa–Pu pairs at 7.96 Å", "energy_meV_per_magnetic_atom": 21}, {"order": "spins opposed in all of the Pa–Pu pairs at 4.15 Å, none of the Pa–Pa pairs at 7.18 Å and none of the Pa–Pu pairs at 7.96 Å", "energy_meV_per_magnetic_atom": 40}]}, "structure": {"cell": {"a": 7.175, "b": 12.498, "c": 7.967, "beta": 107.62}, "sites": [["Rb", "2a", 0, 0, 0], ["Rb", "4g", 0, 0.3308, 0], ["Pa", "2d", 0, 0.5, 0.5], ["Pu", "4h", 0, 0.1665, 0.5], ["S", "4i", 0.2403, 0, 0.6966], ["S", "8j", 0.227, 0.3381, 0.6967]], "relaxed_in": "r²SCAN+rVV10", "starting_structure": "a calculated one from the Alexandria database"}, "ground_state": {"method": "r²SCAN+rVV10", "program": "dft", "energy_above_hull_meV_per_atom": 0}, "notes_on_the_results": {"notes": ["By their coarse meshes of k-points, the list's energies can be several meV off.", "The magnetic order is undecided, since the lowest states are too close to rank with confidence. One of them has opposed spins and no net moment, and the values are for another.", "This is the lowest state found from 17 collinear starts. The list's distances and energies, per Pa or Pu atom, are from rougher runs with fewer k-points, on the structure relaxed from parallel spins. With the full k-points, and relaxed only where that promised a gain, the best other state lies 0.8 meV per Pa or Pu atom higher. The list leaves out further states, from +24 up.", "It is a half-metal, with its gap in the minority spin. r²SCAN puts the filled 5f levels of protactinium and plutonium too high and the empty ones too low, which can close a gap, and then makes its magnetic order and spin polarisation unreliable."]}}